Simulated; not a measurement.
{"formula": "K2ScV3F12", "space_group": "R-3m", "property": "relaxed structure and formation energy", "method": {"name": "r²SCAN+U (U = 1 eV on V)", "program": "dft", "known_error": "On oxides and halides with a U in our tests, it missed measured formation enthalpies by 0.03 eV per atom and volumes by 1% on average. Its competing phases and elements may have used any of our builds. Put on one zero, their energies agreed within 0.13 meV per atom in nine of ten, but about one magnetic run in fifty ended in another state."}, "notes": ["A learned potential took the relaxation's first steps, and DFT finished it. No distortion of lower symmetry was looked for, except any that an order of spins or orbitals brings, so the crystal may be unstable against one.", "The hull is built from a list of measured and predicted phases of these elements, in the same method. Most of those were relaxed by a learned potential and then loosely by DFT, which in a few left the potential's cell as it was.", "The energies of the metals with a U, and of O₂, F₂ and Cl₂, each have a shift that is fitted to measured formation enthalpies.", "In our tests on fluorides of Cr and Co, the method favoured the metal's higher valence by about 0.2 eV per metal atom, which bears on the energy above the hull.", "The states at the Fermi level are averaged over about 0.1 eV.", "A label such as F1 counts that element's sites, in the structure's order.", "The formation energy is relative to bcc K, hcp Sc (ferromagnetic in r²SCAN, unlike the real metal; the moments lower that metal by about 40 meV per Sc atom), V's fitted energy and F₂'s fitted energy.", "Our list of phases has no other structure of this formula, so none was compared.", "r²SCAN+U can choose the wrong magnetic order, or give one to a crystal that really has none."], "caution": "Some of these results are doubtful; see the notes after them.", "values": {"formation_energy_eV_per_atom": -3.35, "energy_above_hull_meV_per_atom": 35, "band_gap_eV": 0.0, "states_at_fermi_level_per_eV_per_atom": 0.14, "unenhanced_sommerfeld_coefficient_mJ_per_K2_per_mol_of_atoms": 0.33, "density_g_per_cm3": 2.87, "volume_Å3_per_atom": 16.18, "magnetic_order": "ferromagnetic", "kind_of_order_is_decided_in_this_method": false, "net_moment_μB_per_formula_unit": 8.0, "dimensions_of_bonding": 3, "is_polar": false, "nearest_neighbours_Å": {"Sc–F": 2.0, "V–F": 2.0, "K–F": 2.91}, "neighbours": {"K": "9 F (3 at 2.91 and 6 at 3.48 Å) [6 more F at 3.70 Å]", "Sc": "6 F at 2.00 Å [ScF₆ octahedron]", "V": "6 F (4 at 2.00 and 2 at 2.04 Å) [VF₆ octahedron, angles 85 to 95°]", "F1": "1 Sc at 2.00 Å, 1 V at 2.04 Å (Sc–F–V 137°) and 1 K at 3.48 Å", "F2": "2 V at 2.00 Å (133° apart) and 1 K at 2.91 Å"}, "shortest_distances_of_other_pairs_Å": {"V–V": 3.67, "Sc–V": 3.77, "K–K": 3.83}, "lowest_mixture_of_other_formulas": [{"formula": "KV2F6", "space_group": "P-1", "share_of_atoms": 0.375, "formation_energy_eV_per_atom": -3.149, "structure_is_from": "our own calculations"}, {"formula": "KSc2F7", "space_group": "Cmmm", "share_of_atoms": 0.278, "formation_energy_eV_per_atom": -4.077, "structure_is_from": "the Materials Project"}, {"formula": "K3V4F12", "space_group": "Im-3m", "share_of_atoms": 0.264, "formation_energy_eV_per_atom": -3.114, "structure_is_by_analogy": true}, {"formula": "VF2", "space_group": "P4_2/mnm", "share_of_atoms": 0.083, "formation_energy_eV_per_atom": -2.998, "structure_is_from": "the Materials Project"}], "energy_above_that_mixture_meV_per_atom": 35}, "structure": {"cell": {"a": 7.343, "c": 18.709}, "sites": [["K", "6c", 0, 0, 0.3977], ["Sc", "3a", 0, 0, 0], ["V", "9d", 0.5, 0, 0.5], ["F", "18h", 0.1302, 0.8698, 0.9396], ["F", "18h", 0.1343, 0.8657, 0.1919]], "relaxed_in": "r²SCAN+U (U = 1 eV on V)", "before_relaxation": {"source": "a calculated one from the Alexandria database", "space_group": "R-3m", "cell": {"a": 7.48, "c": 18.944}, "sites": [["K", "6c", 0, 0, 0.3937], ["Sc", "3a", 0, 0, 0], ["V", "9d", 0.5, 0, 0.5], ["F", "18h", 0.1293, 0.8707, 0.9401], ["F", "18h", 0.134, 0.866, 0.1926]]}}, "notes_on_the_results": {"notes": ["Through its 6 F, Sc shares corners with 6 V. Through its 6 F, V shares corners with 2 Sc and 4 V (V–F–V 133°). That count leaves out K.", "The magnetic order is undecided, since the lowest states are too close to rank with confidence.", "Occupations of the d shells' natural orbitals, out of 1 for each spin, with U = 1 eV on V: V, majority 0.99 × 2, 0.71, 0.15, 0.13 and minority 0.12 × 2, 0.05, 0.04 × 2.", "The electrons with a U may settle in several states, and this is the lowest that a search found in this cell.", "Any gap is under 0.05 eV. Its Fermi level lies about 0.3 eV below a gap of about 1.8 eV, with 1 hole between them for every 18 atoms.", "The crystal comes out as a metal with its U, which suits insulators: a U favours moments, and an order of charges or orbitals that would open a gap can be missed."]}, "run_times": {"relaxation_and_ground_state": ["The learned potential PET-OMat, first guess at the structure, which DFT may not use (18 atoms): 11 s on 4 vCPUs (AMD EPYC).", "r²SCAN+U single point, 6 runs (18 atoms): from 4 s (16 k-points, spin-polarised, light settings) to 10 s (4×4×4 k-mesh, spin-polarised, light settings) on 4 vCPUs (AMD EPYC), summing to 37 s.", "r²SCAN+U single point, 11 runs (spin-polarised): from 6 s (18 atoms, 128 k-points) to 39 s (36 atoms, 32 k-points, light settings) on 16 vCPUs, summing to 3.1 min.", "r²SCAN+U search for the lowest filling of the orbitals, 2 runs (18 atoms, 2×2×2 k-mesh, spin-polarised, light settings): 5 to 13 s each on 4 vCPUs (AMD EPYC).", "r²SCAN+U relaxation (18 atoms, 5×5×5 k-mesh, spin-polarised, 6 steps): 19 s on 16 vCPUs (Intel Xeon).", "r²SCAN+U single point with band energies, 3 runs (18 atoms, 400 k-points, spin-polarised): from 10 s (bands at 17 k-points) to 53 s (bands at 103 k-points) on 16 vCPUs, summing to 76 s.", "Together these used 80 vCPU-minutes."]}}